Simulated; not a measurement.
{"formula": "PrRhSn", "space_group": "P-62m", "property": "plasma frequency and Fermi velocity", "method": {"name": "r²SCAN", "program": "Our DFT code and BoltzTraP2 26.3.1", "known_error": "In our tests on 28 metals, its plasma frequencies missed the measured ones by 13% in the median and were mostly too high, most of all in the magnets Fe and FeSn, at 1.7 and 2.6 times the measured."}, "notes": ["BoltzTraP2 interpolated the bands from 240 irreducible k-points. The sums over the Fermi surface are at 300 K, without spin–orbit coupling. The plasma frequency is Drude's, unscreened. All electrons are taken to have one mean free path λ, which isn't calculated. Correlations that make electrons heavier are left out.", "The remaining notes are on the crystal's structure and ground state.", "Pr is calculated as trivalent, with its 4f electrons held in the core, so their moment and levels are left out. Its PAW file is pslibrary's, regenerated with an added f projector that was set by agreement with VASP.", "The ground state's values with spin–orbit coupling are our DFT code's without it, plus the changes that VASP finds in r²SCAN, since our DFT code can't add it with our PAW files that hold 4f electrons in the core."], "caution": "The crystal's structure or ground state is in some doubt; see the notes after the results.", "structure": {"cell": {"a": 7.477, "c": 4.196}, "sites": [["Pr", "3f", 0.4146, 0, 0], ["Rh", "1a", 0, 0, 0], ["Rh", "2d", "1/3", "2/3", 0.5], ["Sn", "3g", 0.7527, 0, 0.5]], "relaxed_in": "r²SCAN", "starting_structure": "a calculated one from the Materials Project"}, "values": {"plasma_frequency_eV": 2.85, "rms_fermi_velocity_1e5_m_per_s": 2.96, "resistivity_times_mean_free_path_1e-16_ohm_m2": 20.3, "lowest_plasma_frequency_eV": 2.62, "highest_plasma_frequency_eV": 3.27, "resistivity_times_mean_free_path_along_best_axis_1e-16_ohm_m2": 15.3, "resistivity_times_mean_free_path_along_worst_axis_1e-16_ohm_m2": 24.4}, "ground_state": {"method": "r²SCAN", "program": "our DFT code", "energy_above_hull_meV_per_atom": 0, "magnetic_order_without_4f_moments": "none"}, "notes_on_the_results": {"notes": ["The plasma frequency is 2.62 eV in the ab plane and 3.27 along c, with a root mean square of 2.85. On their own k-mesh, these sums have 0.80 states per eV and atom at the Fermi level.", "The resistivity times λ is 24.4 × 10⁻¹⁶ Ω m² in the ab plane and 15.3 along c, with a harmonic mean of 20.3.", "The remaining notes are on the crystal's structure and ground state.", "Learned potentials relaxed some other structures of this formula and put them higher, and DFT didn't calculate them, so one may still be lower."]}, "run_times": {"this_property": ["Our DFT code, r²SCAN single point with band energies (9 atoms, 270 k-points, bands at 48 k-points): 23 s on 4 vCPUs (AMD EPYC).", "Our DFT code, r²SCAN single point with band energies, 4 runs (9 atoms, 270 k-points): from 16 s (bands at 240 k-points) to 22 s (bands at 320 k-points) on 16 vCPUs (AMD EPYC), summing to 77 s.", "BoltzTraP2, band interpolation and Boltzmann transport, 3 runs (9 atoms, 7 bands): from 4 s (48 irreducible k-points) to 4 s (240 irreducible k-points) on 4 vCPUs (AMD EPYC), summing to 12 s.", "Together these used 23 vCPU-minutes."]}}